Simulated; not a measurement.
{"material": "amorphous H₄₉C₄₀B₁₁ at 1.324 g/cm³", "nominal_atomic_percent": {"B": 11.0, "C": 40.0, "H": 49.0}, "how_its_cells_were_made": "Learned potentials (NEPs) cooled 6 melts of about 153 atoms (starting temperature 3300 to 3800 K) at 7.1 to 33 K/ps, at the stated density. Of several coolings of each, the amorphous one of lowest energy was annealed by the learned potential PET-MAD. The amorphous ones were 5 from NEP89. VASP, in r²SCAN+rVV10 without spin, then relaxed each glass's atoms at 0 K. Springs hindered gas molecules from forming while it was hot. The density is an input. So fast a quench leaves far more dangling bonds than a real film has, and the composition may really crystallise or unmix.", "remarks": ["Some of these results are doubtful; see the notes after them."], "cell": "Number 4 of 5. One cell's values scatter about the glass's.", "atoms_in_the_cell": {"B": 17, "C": 61, "H": 75}, "structure": {"method": "A learned potential's quench, last relaxed in r²SCAN+rVV10 by our DFT code.", "cubic_cell_side_angstrom": 10.755, "positions_angstrom": {"B": [[5.52, 4.76, 4.15], [2.36, 10.54, 8.94], [4.6, 5.07, 1.2], [1.92, 5.44, 7.51], [10.08, 1.85, 2.71], [9.47, 9.4, 4.09], [5.02, 10.74, 8.76], [0.26, 1.96, 5.23], [6.81, 6.06, 1.19], [5.03, 7.43, 1.84], [6.33, 2.46, 7.72], [8.8, 10.19, 0.41], [7.95, 9.66, 5.95], [3.85, 2.15, 8.5], [3.48, 2.8, 1.3], [7.79, 3.58, 9.78], [1.43, 1.31, 7.66]], "C": [[5.97, 5.01, 0.44], [8.3, 8.61, 4.82], [6.3, 10.09, 8.13], [7.31, 3.22, 4.85], [5.93, 8.72, 7.44], [3.62, 0.38, 8.27], [1.56, 5.58, 5.94], [4.95, 3.14, 7.91], [3.33, 10.25, 4.74], [10.31, 4.89, 4.71], [6.31, 0.08, 0.21], [7.61, 2.57, 8.62], [10.38, 3.96, 9.19], [6.16, 6.06, 10.0], [10.22, 10.49, 10.69], [8.23, 6.05, 1.83], [10.57, 0.14, 9.4], [8.77, 9.44, 8.47], [5.79, 2.37, 3.1], [6.72, 4.46, 5.03], [5.44, 7.27, 3.45], [7.16, 5.45, 6.0], [2.97, 1.32, 7.34], [0.31, 1.21, 6.62], [7.47, 9.97, 9.0], [1.83, 7.91, 8.31], [3.99, 3.96, 2.17], [3.92, 0.37, 0.44], [9.74, 10.57, 8.29], [1.31, 3.14, 5.08], [9.16, 4.34, 10.02], [7.25, 10.38, 2.39], [10.18, 1.29, 4.13], [6.32, 0.35, 1.62], [4.94, 3.58, 3.29], [3.87, 6.45, 1.31], [1.13, 0.78, 9.11], [4.2, 1.48, 1.4], [2.92, 6.19, 9.72], [0.71, 4.51, 5.26], [3.01, 6.83, 0.16], [6.9, 2.25, 3.9], [8.13, 5.33, 6.91], [9.89, 0.39, 7.01], [0.98, 8.37, 7.18], [3.19, 9.79, 3.31], [8.38, 9.83, 1.84], [2.94, 5.45, 5.46], [0.48, 2.6, 1.96], [9.52, 0.13, 4.59], [2.26, 9.0, 9.25], [6.53, 9.8, 6.64], [5.39, 1.36, 2.1], [0.04, 8.73, 3.55], [5.08, 0.14, 10.29], [3.65, 6.44, 4.86], [6.63, 3.65, 0.12], [4.84, 6.17, 4.18], [2.16, 6.59, 8.53], [9.11, 10.67, 5.95], [7.51, 10.36, 10.32]], "H": [[0.54, 9.34, 2.8], [10.45, 2.88, 9.08], [8.5, 2.41, 8.0], [8.19, 2.95, 5.43], [3.79, 10.18, 0.97], [8.65, 8.88, 7.53], [3.9, 9.54, 5.36], [3.42, 1.55, 6.38], [4.97, 4.01, 8.58], [6.62, 6.4, 5.97], [5.34, 6.76, 9.91], [7.09, 3.25, 1.03], [0.27, 7.63, 6.83], [0.25, 10.6, 0.68], [7.02, 10.25, 3.44], [1.18, 6.55, 5.65], [3.23, 8.72, 9.69], [0.55, 4.31, 9.66], [9.01, 5.43, 9.98], [8.71, 4.43, 7.02], [3.18, 6.42, 2.17], [2.08, 3.01, 5.83], [3.87, 0.44, 4.77], [3.34, 2.44, 9.53], [9.41, 4.16, 0.32], [8.63, 7.65, 5.24], [5.83, 10.34, 6.01], [3.5, 5.27, 9.61], [8.97, 6.52, 1.17], [4.16, 9.8, 2.82], [9.68, 4.2, 4.17], [6.42, 1.75, 6.75], [1.61, 8.69, 6.34], [0.87, 0.51, 5.92], [7.52, 1.62, 9.17], [0.74, 8.63, 4.39], [1.47, 2.21, 2.23], [1.44, 1.53, 9.85], [5.18, 8.23, 3.91], [8.26, 6.64, 2.75], [0.49, 3.67, 2.2], [2.77, 8.79, 3.21], [2.54, 10.48, 2.76], [10.65, 7.72, 3.15], [7.54, 1.39, 3.82], [7.45, 8.36, 4.19], [3.4, 4.47, 5.56], [1.81, 3.13, 4.1], [4.87, 8.5, 7.38], [8.39, 6.15, 7.58], [8.57, 5.04, 2.06], [3.23, 7.44, 4.81], [6.28, 7.21, 1.24], [4.62, 3.49, 6.92], [0.37, 2.53, 0.88], [6.55, 7.87, 7.72], [4.29, 3.28, 4.16], [5.85, 2.94, 10.6], [9.2, 8.73, 9.2], [5.12, 8.55, 1.45], [1.52, 8.97, 10.07], [2.24, 4.34, 7.84], [2.35, 7.66, 0.37], [9.96, 5.92, 4.79], [8.96, 9.12, 2.43], [6.53, 7.16, 3.45], [3.12, 4.46, 2.61], [9.02, 1.83, 2.14], [10.35, 4.38, 8.18], [2.36, 10.4, 5.22], [2.99, 0.58, 10.68], [2.64, 3.01, 0.48], [0.42, 9.25, 7.49], [7.09, 6.65, 10.04], [6.27, 5.47, 9.08]]}}, "density": {"method": "It's an input.", "g_per_cm3": 1.32}, "pressure": {"method": "The static pressure at that density, in r²SCAN+rVV10 by our DFT code.", "known_error": "It was within 1.5 GPa of VASP's in 19 films. It depends on the quench, and isn't a prediction of a deposited film's stress.", "gpa": 1.6}, "thermal_conductivity": {"method": "Calculated by the harmonic theory of Allen and Feldman, in r²SCAN+rVV10 without spin, by our plane-wave PAW DFT code. That relaxed the cell's atoms again at its volume, to 0.003 eV/Å, and found its force constants by perturbation theory, at 500 eV and the k-point (¼, ¼, ¼). They were interpolated to 4×4×4 wavevectors. The long-ranged forces of the Born charges are left out in this cell, where the filled and empty levels at that k-point, which may be a defect's, lie within 0.5 eV, and the levels there are smeared by 0.05 eV. A mode's diffusivity sums its couplings to the others by the heat flux, and we gave that sum's delta function a Gaussian's standard deviation of 2.2 meV, which is four spacings of the lower half of the modes. The modes have Bose–Einstein statistics, and the structure is frozen at every temperature. Anharmonicity, the long free paths of sound waves, any electrons' heat and a film's interfaces are left out.", "known_error": "It failed its check, and can read far too low. For 17 films of silicon nitride, silicon and carbon at room temperature, it gave a median 0.7 of the measured value, and 0.4 to 1.0 for eight in ten. It told them apart no better than one constant does. Hydrogenated silicon came out at a third of the measured value, and a bulk diamond-like carbon at under a tenth. Three carbon films read 0.8 to 1.5 at room temperature, and 0.4 to 0.9 at 100 K.", "cautions": ["Some of these results are doubtful; see the notes after them."], "at_300_k_w_per_m_k": 0.5, "along_x_y_and_z_at_300_k_w_per_m_k": [0.552, 0.391, 0.556], "by_temperature_w_per_m_k": {"100 K": 0.241, "150 K": 0.33, "200 K": 0.399, "250 K": 0.454, "300 K": 0.5, "400 K": 0.568, "500 K": 0.614, "600 K": 0.646}, "notes_on_the_results": {"cautions": ["In this cell, halving or doubling the Gaussian changes the value at 300 K by 11%."]}}, "notes_on_the_results": {"remarks": ["1 of the 6 melts ended with crystallites or stacked layers, and is left out.", "The cells together hold free molecules, which a real film might lose: 2 C2H6, 1 C3H6."]}, "run_times": ["r²SCAN+rVV10 relaxation, perturbation theory and Allen–Feldman sums in our DFT code (153 atoms): 778 s on 16 vCPUs (AMD EPYC)."]}